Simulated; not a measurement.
{"material": "OsO₂ on Si(110)", "family": "metallic compounds on silicon and germanium", "design": {"semiconductor": "Si", "face": "(110)", "contact": "OsO2"}, "name": "OsO₂ on Si(110)", "semiconductor": "Si", "semiconductor_face": "(110)", "contact": "OsO2", "contact_structure": "relaxed from COD 9007542", "contact_space_group": "P4_2/mnm", "spin": "none, so any magnetic order is left out", "terminating_element": null, "segregated_element": null, "method": "Periodic cells of alternating semiconductor and contact, each with two interfaces and its own orientation of the contact, which takes the strain. The learned potential PET-MAD chose each cell's endings and arrangement. Our DFT code then relaxed all but the semiconductor's middle in r²SCAN (PAW, 480 eV). A barrier joins r²SCAN's Fermi level to the bulk's HSE06 band edges through the electrostatic potential in that middle, with spin–orbit coupling in the valence edge. It and the interface energy are means of the cell's two interfaces. The interface energy is against the bulk semiconductor and the strained contact, whose strain energy is the learned potential's, at the chemical potentials given, which are in the middle of any range that is left free, and against the pure element for any added atoms. That with no reservoir has each cell at the potentials that favour it least, of those that the two crystals allow. A relaxation has settled once its forces are under 0.12 eV/Å and the next step promises under 0.03 eV, or once they are under 0.35 eV/Å and two steps have gained under 0.03 eV.", "check_against_measurements": {"summary": "This method failed its comparison with measurements on such contacts. Against published barriers of 12 compound contacts on Si and Ge, half of them sputtered nitrides and most with one reading, it was 0.30 eV off (root mean square). The difference between two contacts was 0.36 eV off, which is worse than the 0.26 eV of predicting none, and had the right sign in only 7 of 18 pairs that differ by 0.2 eV or more. Three of the nitrides, including the worst miss, had an amorphous layer at the interface, which the calculation lacks, but it fails without them too. SiGe and interface energies are unchecked. So these values are this method's, and aren't known to be a real contact's.", "properties": {}}, "notes": ["every interface is clean and at 0 K; the search lets the outer 3 to 4 Å of each crystal mix, which for a reactive metal can take up most or all of the contact, as that may be only 11 Å thick", "the search is short and can miss the lowest arrangement, and the barriers have no image lowering or band bending", "the k-mesh is shifted to leave out the zone's centre, so states at a band's very edge aren't sampled; a negative barrier means that the Fermi level lies in the band, and its size is rough", "VASP supplied the band edges' small steps from the k-mesh to the true extrema, and the spin–orbit shift"], "caution": "Some of these results are doubtful; see the notes after them.", "electron_barrier_eV": 0.23, "hole_barrier_eV": 0.88, "hse06_band_gap_eV": 1.12, "interface_energy_J_per_m2": -4.97, "interface_energy_with_no_reservoir_J_per_m2": -3.47, "values_are": "means over the cells", "cells_without_a_result": 0, "barrier_standard_error_eV": 0.2, "barrier_standard_error_is": "from the difference between a cell's two interfaces", "chemical_potentials_against_the_elements_eV": {"Si": 0.0, "Os": -1.57, "O": -0.79}, "cells": [{"contact_face": "(100)", "contact_strains_percent": [-0.6, -1.6], "area_angstrom2": 41.8, "formula": "O40Os15Si52", "electron_barrier_eV": 0.23, "hole_barrier_eV": 0.88, "interface_energy_J_per_m2": -4.97, "rough_electron_barriers_at_the_semiconductors_upper_and_lower_faces_from_the_field_in_its_middle_eV": [0.04, 0.43], "k_mesh": [6, 4, 1], "largest_force_eV_per_angstrom": 0.114, "relaxation_settled": true, "thickest_mixed_layer_angstrom": 2.1, "contact_atoms": 55, "contact_atoms_over_3.6_angstrom_from_the_semiconductors": 26, "structure_from_the_learned_potential": {"lattice_angstrom": [[0.0, 5.44, 0.0], [-7.693, 0.0, 0.0], [-2.475, -1.349, 37.584]], "species": ["O", "O", "O", "O", "O", "O", "Os", "Os", "Os", "O", "O", "Si", "O", "O", "Si", "O", "Si", "O", "Si", "O", "O", "Si", "Si", "Si", "Si", "Si", "Si", "Si", "Si", "Si", "Si", "Si", "Si", "Si", "Si", "Si", "Si", "Si", "Si", "Si", "Si", "Si", "Si", "Si", "Si", "Si", "Si", "Si", "Si", "Si", "Si", "Si", "Si", "Si", "Si", "Si", "Si", "Si", "Si", "Si", "Si", "Si", "Si", "Si", "Si", "O", "O", "Si", "Si", "Si", "Si", "O", "O", "O", "O", "O", "O", "Os", "Os", "Os", "O", "O", "O", "O", "O", "O", "Os", "Os", "Os", "O", "O", "O", "O", "O", "O", "Os", "Os", "Os", "O", "O", "O", "O", "O", "O", "Os", "Os", "Os"], "cartesian_positions_angstrom": [[-2.462, 4.47, -15.86], [-7.631, 0.988, -15.673], [-5.09, 2.855, -15.613], [-2.633, 1.6, -15.219], [-5.066, 5.544, -15.139], [-7.656, 3.783, -14.906], [-1.812, 3.13, -14.422], [-4.277, 1.725, -14.222], [-6.876, 5.475, -14.16], [-6.058, 1.746, -13.295], [-3.496, 0.432, -12.893], [-3.027, 4.328, -12.827], [-4.334, 3.286, -12.773], [-0.668, 0.373, -12.705], [-1.349, 1.902, -12.366], [-6.427, 4.533, -12.333], [-5.934, 2.945, -12.162], [-7.72, 2.802, -11.686], [-0.39, 4.526, -11.561], [-2.091, 4.216, -11.463], [-5.444, 2.499, -10.689], [-1.961, 1.425, -9.904], [-7.726, 0.104, -9.539], [-5.745, 1.391, -9.516], [-3.804, 0.177, -9.332], [-1.906, 2.709, -7.853], [-0.009, 4.103, -7.692], [-5.774, 2.747, -7.605], [-3.817, 4.052, -7.657], [-5.77, 1.344, -5.737], [-1.916, 1.396, -5.839], [-3.823, 0.013, -5.759], [-0.017, 0.006, -5.762], [-3.846, 4.08, -3.846], [0.0, 4.08, -3.846], [-1.923, 2.72, -3.846], [-5.77, 2.72, -3.846], [-1.923, 1.36, -1.923], [-5.77, 1.36, -1.923], [0.0, 0.0, -1.923], [-3.846, 0.0, -1.923], [0.0, 4.08, 0.0], [-3.846, 4.08, 0.0], [-5.77, 2.72, 0.0], [-1.923, 2.72, 0.0], [-5.77, 1.36, 1.923], [-1.923, 1.36, 1.923], [-3.846, 0.0, 1.923], [0.0, 0.0, 1.923], [-3.846, 4.08, 3.846], [0.0, 4.08, 3.846], [-1.923, 2.72, 3.846], [-5.77, 2.72, 3.846], [-1.918, 1.394, 5.816], [-5.781, 1.34, 5.764], [-0.027, -0.003, 5.766], [-3.827, 0.023, 5.738], [-3.847, 4.059, 7.601], [-0.017, 4.07, 7.681], [-5.781, 2.766, 7.637], [-1.94, 2.69, 7.826], [-3.927, 5.426, 9.464], [-7.592, 0.106, 9.49], [-5.711, 1.477, 9.571], [-1.945, 1.164, 9.71], [-4.293, 4.491, 10.775], [-1.283, 3.382, 11.111], [-7.627, 4.267, 11.391], [-6.18, 2.542, 11.628], [-1.443, 1.95, 11.906], [-4.203, 4.663, 12.382], [-7.476, 1.644, 12.454], [-4.986, 3.179, 12.698], [-2.709, 4.904, 12.835], [-5.067, 0.484, 12.972], [-0.064, 4.501, 13.05], [-2.318, 2.208, 13.253], [-6.813, 0.422, 14.173], [-1.679, 3.966, 14.238], [-4.194, 2.042, 14.248], [-0.89, 0.16, 15.047], [-5.967, 1.963, 15.083], [-3.416, 3.644, 15.134], [-6.026, 4.713, 15.547], [-0.85, 2.874, 15.594], [-3.419, 0.98, 15.628], [-1.644, 1.246, 16.477], [-6.775, 3.087, 16.461], [-4.226, 4.84, 16.471], [-2.434, 5.063, 17.34], [-7.554, 1.473, 17.339], [-5.0, 3.237, 17.35], [-2.414, 2.35, 17.898], [-7.562, 4.186, 17.88], [-5.011, 0.521, 17.877], [-4.209, 2.125, 18.743], [-1.639, 3.981, 18.757], [-6.796, 0.355, 18.752], [-0.884, 0.195, 19.655], [-6.01, 1.948, 19.61], [-3.41, 3.735, 19.576], [-3.435, 1.035, 20.176], [-0.891, 2.911, 20.216], [-5.988, 4.642, 20.108], [-1.677, 1.302, 21.116], [-6.779, 3.066, 21.024], [-4.175, 4.785, 20.972]]}, "structure_relaxed_in_r2scan": {"lattice_angstrom": [[0.0, 5.44, 0.0], [-7.693, 0.0, 0.0], [-2.497, -1.394, 37.562]], "species": ["O", "O", "O", "O", "O", "O", "Os", "Os", "Os", "O", "O", "Si", "O", "O", "Si", "O", "Si", "O", "Si", "O", "O", "Si", "Si", "Si", "Si", "Si", "Si", "Si", "Si", "Si", "Si", "Si", "Si", "Si", "Si", "Si", "Si", "Si", "Si", "Si", "Si", "Si", "Si", "Si", "Si", "Si", "Si", "Si", "Si", "Si", "Si", "Si", "Si", "Si", "Si", "Si", "Si", "Si", "Si", "Si", "Si", "Si", "Si", "Si", "Si", "O", "O", "Si", "Si", "Si", "Si", "O", "O", "O", "O", "O", "O", "Os", "Os", "Os", "O", "O", "O", "O", "O", "O", "Os", "Os", "Os", "O", "O", "O", "O", "O", "O", "Os", "Os", "Os", "O", "O", "O", "O", "O", "O", "Os", "Os", "Os"], "cartesian_positions_angstrom": [[-2.436, 4.514, -15.842], [-7.609, 1.033, -15.663], [-5.07, 2.901, -15.617], [-2.599, 1.644, -15.219], [-5.03, 5.583, -15.152], [-7.643, 3.789, -14.941], [-1.803, 3.155, -14.396], [-4.262, 1.763, -14.235], [-6.864, 5.495, -14.181], [-6.031, 1.742, -13.315], [-3.463, 0.456, -12.868], [-3.042, 4.337, -12.788], [-4.334, 3.289, -12.738], [-0.688, 0.313, -12.739], [-1.373, 1.851, -12.398], [-6.429, 4.516, -12.338], [-5.943, 2.93, -12.163], [-7.727, 2.769, -11.707], [-0.39, 4.488, -11.572], [-2.091, 4.206, -11.427], [-5.468, 2.495, -10.678], [-1.946, 1.397, -9.924], [-7.713, 0.088, -9.545], [-5.75, 1.388, -9.504], [-3.808, 0.16, -9.344], [-1.927, 2.691, -7.87], [-0.025, 4.099, -7.694], [-5.79, 2.744, -7.603], [-3.828, 4.043, -7.654], [-5.776, 1.334, -5.741], [-1.92, 1.397, -5.841], [-3.823, 0.01, -5.761], [-0.028, -0.001, -5.762], [-3.846, 4.08, -3.846], [0.0, 4.08, -3.846], [-1.923, 2.72, -3.846], [-5.77, 2.72, -3.846], [-1.923, 1.36, -1.923], [-5.77, 1.36, -1.923], [0.0, 0.0, -1.923], [-3.846, 0.0, -1.923], [0.0, 4.08, 0.0], [-3.846, 4.08, 0.0], [-5.77, 2.72, 0.0], [-1.923, 2.72, 0.0], [-5.77, 1.36, 1.923], [-1.923, 1.36, 1.923], [-3.846, 0.0, 1.923], [0.0, 0.0, 1.923], [-3.846, 4.08, 3.846], [0.0, 4.08, 3.846], [-1.923, 2.72, 3.846], [-5.77, 2.72, 3.846], [-1.916, 1.397, 5.817], [-5.78, 1.343, 5.77], [-0.027, -0.004, 5.769], [-3.824, 0.028, 5.738], [-3.833, 4.073, 7.608], [-0.018, 4.071, 7.685], [-5.771, 2.78, 7.636], [-1.942, 2.684, 7.833], [-3.932, 5.433, 9.48], [-7.588, 0.116, 9.488], [-5.709, 1.489, 9.566], [-1.948, 1.168, 9.722], [-4.307, 4.511, 10.792], [-1.309, 3.399, 11.111], [-7.634, 4.256, 11.392], [-6.195, 2.523, 11.641], [-1.46, 1.965, 11.916], [-4.229, 4.669, 12.403], [-7.493, 1.66, 12.452], [-5.023, 3.184, 12.714], [-2.732, 4.891, 12.861], [-5.084, 0.497, 13.002], [-0.069, 4.508, 13.036], [-2.334, 2.215, 13.262], [-6.815, 0.397, 14.203], [-1.666, 3.961, 14.255], [-4.185, 2.043, 14.256], [-0.892, 0.142, 15.072], [-5.964, 1.942, 15.087], [-3.397, 3.642, 15.14], [-6.014, 4.681, 15.547], [-0.836, 2.853, 15.578], [-3.408, 0.985, 15.619], [-1.647, 1.241, 16.478], [-6.778, 3.073, 16.463], [-4.218, 4.842, 16.464], [-2.436, 5.058, 17.341], [-7.546, 1.449, 17.337], [-4.994, 3.232, 17.346], [-2.408, 2.342, 17.894], [-7.558, 4.172, 17.866], [-5.0, 0.516, 17.862], [-4.206, 2.124, 18.735], [-1.637, 3.972, 18.755], [-6.782, 0.34, 18.744], [-0.878, 0.182, 19.643], [-6.011, 1.948, 19.601], [-3.409, 3.738, 19.57], [-3.432, 1.052, 20.17], [-0.884, 2.895, 20.192], [-5.98, 4.637, 20.097], [-1.658, 1.283, 21.085], [-6.767, 3.058, 21.018], [-4.172, 4.784, 20.959]]}}], "notes_on_the_results": {"notes": ["at electron barriers under 0.11 eV the Fermi level is inside r²SCAN's own conduction band, whose electrons may hold the barrier up", "in its cell the two crystals have mixed, so the interface isn't abrupt: the barrier there is that of the mixed layer found, and not of the contact's own crystal and face, and the interface energy includes the heat of that reaction, as far as this thin cell and short search let it go", "the search could add or remove atoms at the chemical potentials given, as if from a reservoir, and the interface energy includes what that gained; had the two crystals been their only source, with pure elements left over, the same cells would give −3.47 J/m², or less if those elements reacted in turn"]}, "run_times": ["structure search with the learned potential PET-MAD, 3 runs (107 to 174 atoms): 478 to 718 s each on 16 vCPUs (AMD EPYC, Intel Xeon).", "r²SCAN relaxation in our DFT code (107 atoms): 100 s on 16 vCPUs (AMD EPYC).", "r²SCAN single point in our DFT code (107 atoms): 236 s on 16 vCPUs (AMD EPYC)."]}